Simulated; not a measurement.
{"formula": "LaTaN3", "space_group": "Cm", "property": "Bader charges", "method": {"name": "r²SCAN, with Bader's analysis of the density", "program": "our DFT code", "known_error": "In our tests on over 100 crystals, our DFT code's and VASP's mean charges of an element differed by 0.01 e in the median, and by about 0.3 e at most, in perchlorates, where our DFT code's match a calculation with all the electrons."}, "notes": ["Sites are numbered by element in the order of the structure's list, and are given only where an element's atoms differ by 0.05 e or more.", "A Bader charge is not an oxidation state: in a salt it's usually smaller, and in an alloy it also counts how the atoms share the space.", "Our own script averages the atoms' charges, and gives any maximum of the density on a bond between two like atoms of a non-metal or metalloid to those atoms.", "The values leave out spin–orbit coupling.", "The remaining notes are on the crystal's structure and ground state.", "The gap in r²SCAN is typically 20 to 30% too narrow, by our tests."], "values": {"mean_charges_e": {"La": 1.94, "Ta": 2.52, "N": -1.49}, "charges_of_unlike_sites_e": {"La1": 1.91, "La2": 1.97, "N1": -1.74, "N2": -1.14, "N3": -1.12, "N4": -1.7, "N5": -1.54, "N6": -1.68}, "mean_basin_volumes_Å3": {"La": 18.2, "Ta": 10.6, "N": 13.1}}, "structure": {"cell": {"a": 12.033, "b": 4.097, "c": 6.015, "beta": 113.26}, "sites": [["La", "2a", 0, 0, 0], ["La", "2a", 0.216, 0, 0.6355], ["Ta", "2a", 0.4575, 0, 0.4362], ["Ta", "2a", 0.749, 0, 0.1481], ["N", "2a", 0.2565, 0, 0.2246], ["N", "2a", 0.4321, 0, 0.7579], ["N", "2a", 0.5611, 0, 0.8002], ["N", "2a", 0.5904, 0, 0.3187], ["N", "2a", 0.7835, 0, 0.8726], ["N", "2a", 0.9282, 0, 0.3757]], "relaxed_in": "r²SCAN", "starting_structure": "a calculated one from the Alexandria database"}, "ground_state": {"method": "r²SCAN", "program": "our DFT code", "energy_above_hull_meV_per_atom": 62, "magnetic_order": "none"}, "run_times": {"this_property": ["Our DFT code, r²SCAN single point with Bader charges (10 atoms, 270 k-points): 31 s on 4 vCPUs (AMD EPYC)."]}}